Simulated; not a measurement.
{"formula": "Ag4FeF8", "space_group": "C2/m", "property": "magnetic moments under pressure", "method": {"name": "r²SCAN+U (U = 2.5 eV on Fe), from cells of slightly less and more volume with the shape and atoms relaxed, at 0 K", "program": "dft", "known_error": "In our tests of r²SCAN on three strongly magnetic metals, the net moment's fall with pressure was within 12% of the measured one in two of them, but three times too small in YFe₂, and in 29 crystals whose d ln m/d ln V was 1 or more, another meta-GGA found no magnetic order in half, and typically differed by a factor of two in the rest."}, "notes": ["The remaining notes are on the crystal's structure and ground state.", "r²SCAN+U can choose the wrong magnetic order, or give one to a crystal that really has none."], "caution": "The crystal's structure or ground state is in some doubt; see the notes after the results.", "structure": {"cell": {"a": 11.165, "b": 7.094, "c": 6.591, "beta": 124.68}, "sites": [["Ag", "4e", 0.25, 0.25, 0], ["Ag", "4f", 0.25, 0.25, 0.5], ["Fe", "2a", 0, 0, 0], ["F", "4i", 0.2145, 0, 0.2093], ["F", "4i", 0.2551, 0, 0.709], ["F", "8j", 0.0032, 0.1937, 0.7973]], "relaxed_in": "r²SCAN+U (U = 2.5 eV on Fe)", "starting_structure": "a calculated one from the Alexandria database"}, "values": {"log_moment_slope_with_log_volume": 0.03, "hydrostatic_bulk_modulus_GPa": 30.0}, "ground_state": {"method": "r²SCAN+U", "program": "dft", "energy_above_hull_meV_per_atom": 81, "magnetic_order": "ferromagnetic", "kind_of_order_is_decided_in_this_method": false}, "notes_on_the_results": {"notes": ["With 2% less and more volume (steps of 0.02 in ln V), and the shape and atoms relaxed, in the same magnetic order, the pressure changes by +0.65 and −0.55 GPa, which is a bulk modulus of 30.0 GPa. Each 1% of volume changes a by 0.28%, b by −0.08% and c by 1.01%, and the angles too.", "The integral of the spin density's size, which is 0.45 μB per atom, changes by −0.06% when squeezed and by +0.07% when stretched, so d ln m/d ln V is 0.03. The net moment doesn't change.", "The remaining notes are on the crystal's structure and ground state.", "The magnetic order is undecided, since the lowest states are too close to rank with confidence.", "The ground state's Fermi level lies about 0.5 eV below a gap of about 1.3 eV, with 1 hole between them for every 13 atoms.", "The crystal comes out as a metal with its U, which suits insulators: a U favours moments, and an order of charges or orbitals that would open a gap can be missed."]}, "run_times": {"this_property": ["r²SCAN+U relaxation in a fixed cell, 9 runs (13 atoms, 400 k-points, spin-polarised): from 29 s (2 steps) to 72 s (5 steps) on 16 vCPUs (AMD EPYC), summing to 7.6 min."]}}